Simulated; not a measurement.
{"formula": "Ba4Bi3", "space_group": "I-43d", "property": "orbital make-up of the electronic states", "method": {"name": "r²SCAN+rVV10, with Löwdin's projections of the states", "program": "our DFT code", "known_error": "In our tests on 61 crystals, our DFT code and VASP agreed within 0.05 eV on a centre and 1 point on a share nine times in ten, but another choice of orbitals often changes a share by 10 to 60% of itself, and typically moves a centre by 0.1 eV, or by 0.3 for an early metal's d and 0.7 for a metal's p."}, "notes": ["Our DFT code projects the states on free atoms' orbitals, made orthogonal by Löwdin's method, and our own script averages over energy, so counts and shares are approximate.", "A shell's centre is the mean energy of the middle 80% of its filled states, over all its element's atoms, and its marks are the means around their 10% and 90% points. Its count includes its share of the bonds, so a formally empty shell has one too.", "Energies are from the Fermi level, and states are counted down to −17 eV. A shell may have gaps between its marks, so its centre is a mean and needn't be a level. Weight in a distant band can pull a mark far out, and the centre too.", "Densities of states are of both spins, and are converged to about 5%, except beside narrow peaks and in dips. Those at the Fermi level are averaged over about 0.1 eV, so beside a steep edge they take in its tail.", "The rest of the states lies in shells that aren't named, such as most elements' outer s, or in no orbital, as between the atoms. Most metals' empty p shells aren't projected on, so their neighbours' counts and shares take in part of that weight.", "The empty d shell of Ba is projected on for the shares, and not for the counts.", "The d shell of Ba is wide enough to take in part of the neighbours' states, so its weight at the Fermi level can be too high.", "These states are calculated without spin–orbit coupling, which would split Ba 5p and Bi 6p.", "The remaining notes are on the crystal's structure and ground state.", "A real form can lie above another if it is made at high pressure or temperature. DFT can also misrank two forms, as r²SCAN puts rutile above anatase, and hcp Co above bcc."], "caution": "The crystal's structure or ground state is in some doubt; see the notes after the results.", "structure": {"cell": {"a": 10.593}, "sites": [["Ba", "16c", 0.0734, 0.0734, 0.0734], ["Bi", "12a", 0.375, 0, 0.25]], "relaxed_in": "r²SCAN+rVV10", "starting_structure": "a measured one from the Crystallography Open Database"}, "values": {"filled_shells": {"Ba 5p": {"electrons_per_atom": 6.0, "centre_eV": -13.35, "lower_mark_eV": -13.6, "upper_mark_eV": -13.2}, "Bi 6s": {"electrons_per_atom": 1.8, "centre_eV": -9.38, "lower_mark_eV": -9.9, "upper_mark_eV": -9.3}, "Bi 6p": {"electrons_per_atom": 4.8, "centre_eV": -0.8, "lower_mark_eV": -1.7, "upper_mark_eV": -0.2}}, "states_at_the_fermi_level_per_eV_per_atom": 1.05, "mean_states_per_eV_per_atom_in_ranges_from_the_fermi_level": {"−1.5 to 0 eV": 1.33, "−0.3 to 0 eV": 1.37, "0 to 0.3 eV": 0.45, "0 to 1.5 eV": 0.097}, "shares_at_the_fermi_level_percent": {"Bi 6p": 74, "Ba 5d": 22, "the rest": 4}, "states_at_the_fermi_level_per_eV_per_atom_of_its_element": {"Ba 5d": 0.4, "Bi 6s": 0.009, "Bi 6p": 1.83}}, "ground_state": {"method": "r²SCAN+rVV10", "program": "our DFT code", "energy_above_hull_meV_per_atom": 22, "magnetic_order": "none"}, "notes_on_the_results": {"notes": ["Within 1.5 eV of the Fermi level the density of states, per eV and atom and averaged over about 0.1 eV, is highest (2.03) at −0.85 eV. It stays above half of that from −1.08 to +0.03 eV. Unaveraged, it is under 0.002, as in a gap or a very light band, from about +0.49 to +1.54 eV.", "The remaining notes are on the crystal's structure and ground state.", "The crystal lies 22 meV per atom above another structure of this formula, one built by analogy with a form of Ba₄P₃, in space group Pbam.", "Spin–orbit coupling takes the ground state's density of states at the Fermi level from 1.05 to 0.56 per eV per atom. So large a change may come from a sharp peak, and is then unreliable."]}, "run_times": {"this_property": ["Our DFT code, r²SCAN+rVV10 single point with density of states, 2 runs (14 atoms, 5×5×5 k-mesh, 9×9×9 k-mesh for the density of states): 44 to 49 s each on 16 vCPUs (AMD EPYC).", "Of these, the runs added for the analysis of the shells (methods run: r²SCAN+rVV10) used 13 vCPU-minutes.", "Of these, the runs added for the analysis of the Fermi level (methods run: r²SCAN+rVV10) used 12 vCPU-minutes.", "A calculation may also rest on runs that weren't added for it."]}}